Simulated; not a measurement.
{"formula": "Ca12Pd6Sn", "space_group": "Im-3", "property": "Mössbauer parameters", "of": {"nucleus": "119Sn"}, "method": {"name": "r²SCAN", "program": "dft", "known_error": "In our tests its isomer shifts missed 27 measured ones by 0.12 mm/s on average, and its splittings were typically a quarter off, and too large for tin(II)."}, "notes": ["The parameters are for atoms at rest. Velocities are for the γ ray of 23.87 keV.", "The hyperfine field rests on the calculated magnetic order, leaves out its orbital and dipolar parts, and isn't given as a value. At Sb in Pd₂MnSb it was 15% too large (Phys. Rev. C 13, OSTI 7362589).", "The isomer shift is against CaSnO₃ or SnO₂, from the density at the nucleus by a straight line that is fitted to the measured shifts of 27 sites. How well it ranks similar crystals hasn't been tested.", "The values leave out spin–orbit coupling."], "caution": "The crystal's structure or ground state is in some doubt; see the notes after the results.", "structure": {"cell": {"a": 10.241}, "sites": [["Ca", "24g", 0, 0.1804, 0.3037], ["Pd", "12e", 0.1295, 0, 0.5], ["Sn", "2a", 0, 0, 0]], "relaxed_in": "r²SCAN", "starting_structure": "a calculated one from the Alexandria database"}, "values": {"sites": {"Sn": {"isomer_shift_mm_per_s": 1.84, "quadrupole_splitting_mm_per_s": 0, "contact_hyperfine_field_T": null}}}, "ground_state": {"method": "r²SCAN", "program": "dft", "energy_above_hull_meV_per_atom": 82, "magnetic_order": "ferromagnetic"}, "notes_on_the_results": {"notes": ["At Sn the calculation gives a contact hyperfine field of −1.0 T, counted as positive along the crystal's net spin moment.", "By Löwdin's projections, Sn's valence shell holds 1.52 s and 3.67 p electrons. These counts move charge from anions to cations, so they compare only between sites with like neighbours, and to about 0.03 electron. In a few test crystals an s electron was worth about +3.6 mm/s of shift, and a p electron −0.4.", "The remaining notes are on the crystal's structure and ground state.", "DFT often gives a metal weak moments that the real one lacks, so this one's may not be real."]}, "run_times": {"this_property": ["r²SCAN single point with electric field gradients, 2 runs (19 atoms, spin-polarised): 60 s (6×6×6 k-mesh) and 4.0 min (7×7×7 k-mesh) on 16 vCPUs (Intel Xeon).", "r²SCAN single point, 2 runs (19 atoms, 6×6×6 k-mesh, spin-polarised): 62 to 83 s each on 16 vCPUs (Intel Xeon).", "Together these used 2.0 vCPU-hours."]}}